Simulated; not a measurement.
{"formula": "Cs3CrF6", "space_group": "C2/m", "property": "band gap", "method": {"name": "HSE06, without phonons or spin–orbit coupling", "program": "dft", "known_error": "In our tests on 44 magnetic insulators of 3d metals, HSE06 missed the measured gap, mostly an edge of absorption, by 0.7 eV on average, and was usually too wide."}, "notes": ["The least direct gap is taken within one spin.", "Excitations within a partly filled d shell can absorb light far below this gap.", "Coordinates of k are in the reciprocal axes of the conventional cell.", "The remaining notes are on the crystal's structure and ground state.", "r²SCAN+U can choose the wrong magnetic order, or give one to a crystal that really has none."], "caution": "The crystal's structure or ground state is in some doubt; see the notes after the results.", "values": {"band_gap_eV": 5.98, "gap_type": "indirect, but nearly direct", "valence_top_at": "zone-boundary point k = (1, 0, −0.5)", "conduction_bottom_at": "Γ", "least_direct_gap_eV": 6.0, "least_direct_gap_at": "Γ", "sizes_of_the_largest_moments_within_atomic_spheres_μB": {"Cr": 2.44}}, "structure": {"cell": {"a": 11.384, "b": 6.527, "c": 6.792, "beta": 124.42}, "sites": [["Cs", "2a", 0, 0, 0], ["Cs", "4i", 0.2438, 0, 0.7393], ["Cr", "2d", 0, 0.5, 0.5], ["F", "4i", 0.302, 0, 0.2398], ["F", "8j", 0.0368, 0.2919, 0.3411]], "relaxed_in": "r²SCAN+U (U = 1 eV on Cr)", "starting_structure": "a calculated one from the Open Quantum Materials Database"}, "ground_state": {"method": "r²SCAN+U", "program": "dft", "energy_above_hull_meV_per_atom": 0, "band_gap_eV": 4.24, "magnetic_order": "ferromagnetic", "kind_of_order_is_decided_in_this_method": false}, "notes_on_the_results": {"notes": ["Both edges belong to the majority spin.", "The remaining notes are on the crystal's structure and ground state.", "The crystal's relaxation began in space group P-1 with 10 atoms in the primitive cell, and ended within 0.03 Å of the higher symmetry of space group C2/m.", "The magnetic order is undecided, since the lowest states are too close to rank with confidence.", "The gap depends on the order: in r²SCAN+U and on the same k-points, another state, with opposed spins and no net moment, has a gap that is 0.10 eV wider."]}, "run_times": {"this_property": ["HSE06 single point with band energies (10 atoms, 3×3×3 k-mesh, bands at 9 k-points, spin-polarised): 51 s on 16 vCPUs (Intel Xeon)."]}}